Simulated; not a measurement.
{"what": "Modifying a surface, as before an etch: added Br, on bare Si(100), with buckled dimers (p(2×2))", "coverage": "2 Br atoms in the cell, which is 1.7 per nm², or 1/4 for each (1×1) cell of the unreconstructed face", "series": "The coverage changes, through 2, 4, 6, 8, 10, 12 and 16 in the cell.", "method": "Plane-wave PAW DFT in our DFT code, with a smooth cutoff centred on 570 eV, a Γ-centred 3×3 mesh, a dipole correction, and Gaussian smearing of 0.02 eV, extrapolated to zero. Slabs and gases were relaxed in r²SCAN+rVV10. RPBE, rev-vdW-DF2 and HSE06 are single points on the r²SCAN+rVV10 structures and lattice, and of those only rev-vdW-DF2 has dispersion. The cell keeps the untreated lattice, so a modified layer can be strained. Energies have no zero-point, thermal or spin–orbit terms, and none is a barrier. Each slab's energy had a search for lower electronic states, spin-polarised ones included (a lighter one in HSE06). Each gas is the lowest of a few shapes, in each functional's own lowest spin, which needn't be the measured ground state.", "starting_surface": "H₁₆Si₅₆, over 118.2 Å². The slab was cut from the bulk crystal, with 7 atomic layers and an H-capped back. The lowest 2 layers and their H are held. The p(2×2) buckling stands in for the real face's closely related c(4×2).", "search": "Basin hopping with short anneals, on the learned potentials PET-MAD-XS and PET-MAD-S (1.6), which have no spin, tried 4,252 structures, with the added atoms on the surface, in its bonds and beneath it. The lowest structures on like materials and with other added elements were also tried here, first on a learned potential. The surface's own atoms could move, but none was added or lost. A structure didn't count if a molecule had come off, if two like added atoms had bonded, if one lay among the held atoms, or if it stood over 6 Å above the starting top. DFT calculated 8 of them and relaxed 2, with PET-MAD-S choosing the optimiser's steps. The lowest in this cell needn't be the real surface's form, nor one that it can reach.", "known_errors": "This kind's check against measurements passed for structures, and missed for energies and levels. In r²SCAN+rVV10, 25 bond lengths of adatoms on metals, Si and Ge were off by a mean 1.3% (0.03 Å), and the commonest site was right in all 30 layers, though for I on Ni(100) the lowest structure was a rebuilt one, and not the measured overlayer. It overbound H, O, Cl and I on metals by a mean 12% of the bond to the free atom (0.41 eV in 14 cases, against a mark of 8%), and by 28% in the four with a halogen. On those 14, rev-vdW-DF2 erred by 12% and RPBE by 5%. They take the lowest calculated coverage, which can be below the measured one. In r²SCAN+rVV10, eight changes of a work function, ionisation energy or electron affinity were off by a mean 38% (0.51 eV, against a mark of 25%), and 11 of 12 measured signs were right. The largest error was 87% (2.6 eV), for O on diamond, where the search found a rebuilt layer that the real surface needn't have. No binding energy was checked on a semiconductor. Against nine measured enthalpies of reactions among main-group gases, the bare electronic energies were off by a mean 2% (0.16 eV) in r²SCAN+rVV10, 8% in RPBE, 5% in rev-vdW-DF2 and 2% in HSE06. Against four of tungsten's fluorides, which also lack spin–orbit coupling, r²SCAN+rVV10 overbound by a mean 7% (0.9 eV). Removal energies haven't been checked against measurements, and aren't etch rates. They can jump by several eV between coverages, with how well the hole heals. Of about 1,600 whose remaining atoms another calculation also reached, a fifth were over 10% lower with the rest in its lowest known form. RPBE's removal energies can be far below the others'. In one test each on Si, TiN and HfO₂, relaxing the slabs in RPBE at its own volume raised them by 1, 5 and 19% (up to 0.65 eV), which closed under a fifth of that difference. A second search, twice as hard and from another seed, ended over 0.05 eV a cell above or below the first in 3 of 78 plain overlayers, and in 33 of 76 rebuilt layers. Those 33 differed by a median 3% of the mean reaction energy (0.04 eV), and four by over 10%. On the same structures and one k-point, VASP differed from our DFT code by a mean 0.7% in both 173 reaction energies (0.01 eV) and 100 removal energies (0.03 eV).", "lowest_structure_in_r²SCAN+rVV10": "The added atoms lie on the surface, and break none of its back bonds.", "reaction_energies_eV (negative is downhill)": [{"reaction": "1/2 Br₂(g) → Br(surface)", "mean_from_the_starting_surface": {"r²SCAN+rVV10": -2.47, "RPBE": -2.0, "rev-vdW-DF2": -2.25, "HSE06": -2.3}, "methods_on_its_sign": "they agree"}, {"reaction": "Br(g) → Br(surface)", "mean_from_the_starting_surface": {"r²SCAN+rVV10": -3.64, "RPBE": -3.11, "rev-vdW-DF2": -3.49, "HSE06": -3.43}, "methods_on_its_sign": "they agree"}, {"reaction": "HBr(g) → Br(surface) + 1/2 H₂(g)", "mean_from_the_starting_surface": {"r²SCAN+rVV10": -1.94, "RPBE": -1.52, "rev-vdW-DF2": -1.81, "HSE06": -1.75}, "methods_on_its_sign": "they agree"}], "taking_off_an_atom": {"about": "The energy to take one atom of the surface into the gas, alone or with ligands from within 5 Å. PET-MAD-S ranked up to 12 unlike atoms that have enough within that reach, mostly with only their own and the nearest others, and DFT relaxed what the easiest of those left behind. That had no further search, so each value is an upper bound on its reaction's energy in this cell. A lone atom was taken from a modified site. Bonds and moves are net changes, since a like atom can drop into the hole. Only these products were tried.", "from_this_surface": [{"leaves_as": "SiBr(g)", "its_unpaired_electrons_in_r²SCAN+rVV10": 1, "energy_eV": {"r²SCAN+rVV10": 5.96, "RPBE": 4.95, "rev-vdW-DF2": 5.44, "HSE06": 5.86}, "methods_on_the_sign": "they agree", "bonds_cut": {"Si–Si": 3}, "its_ligands": "It had 1 of its 1 ligand already.", "atoms_tried": 7, "largest_move_of_the_rest_Å": 3.45}, {"leaves_as": "SiBr₂(g)", "its_unpaired_electrons_in_r²SCAN+rVV10": 0, "energy_eV": {"r²SCAN+rVV10": 5.51, "RPBE": 4.25, "rev-vdW-DF2": 4.85, "HSE06": 5.3}, "methods_on_the_sign": "they agree", "bonds_cut": {"Si–Si": 3, "Si–Br": 1}, "its_ligands": "It had 1 of its 2 ligands, and took 1 from other atoms.", "atoms_tried": 2, "largest_move_of_the_rest_Å": 0.84}], "from_the_starting_surface": [{"leaves_as": "Si(g)", "its_unpaired_electrons_in_r²SCAN+rVV10": 2, "energy_eV": {"r²SCAN+rVV10": 6.2, "RPBE": 5.56, "rev-vdW-DF2": 5.83, "HSE06": 6.2}, "methods_on_the_sign": "they agree", "bonds_cut": {"Si–Si": 3}, "atoms_tried": 4, "largest_move_of_the_rest_Å": 0.83}]}, "the_modified_layer": {"about": "All in r²SCAN+rVV10, as means over each group. For the surface's own atoms, two numbers are the values before and after the modification. Bonds are judged by distance. A back bond joins two of the starting surface's atoms, other than H and terminal groups, and counts as broken once it's 25% longer or another atom has gone into it. ICOHP (more negative for a stronger covalent bond, and not a bond energy) and the bond order ICOBI come from our DFT code's own, still provisional projection, and compare only between bonds of the same elements. Bader's charges are left out where their basins are in doubt. Löwdin's depend on the projection, and show only trends.", "added_atoms": [{"atoms": "2 Br, bonded to 1 Si", "height_over_those_Å": 2.08, "Bader_charge_e": -0.69, "Löwdin_charge_e": -0.17, "Br–Si": {"length_Å": 2.238, "ICOHP_eV": -6.28, "ICOBI": 0.92}}], "lowest_and_highest_added_atom_over_the_starting_top_Å": [1.77, 1.78], "mean_distance_to_the_nearest_like_added_atom_Å": {"Br": 4.06}, "the_surface's_atoms": [{"atoms": "2 Si, bonded to 1 Br of the added atoms", "rise_Å": 0.06, "Bader_charge_e": [-0.02, 0.6], "change_of_Löwdin_charge_e": 0.23, "back_bonds_an_atom": {"before": 3.0, "kept": 3.0}, "kept_back_bonds": {"to": "Si", "length_Å": [2.352, 2.377], "ICOHP_eV": [-5.59, -5.26], "ICOBI": [1.001, 0.876]}}], "broken_back_bonds_in_the_cell": 0}, "levels_eV": {"about": "The edges are the highest filled and lowest empty levels on the mesh, from the vacuum over the top face. The whole slab's are often states of its untreated back, so the upper half's take only levels with a third or more of their weight above about the starting slab's middle, and can jump by 1 eV or more as a level crosses that share. They are a thin slab's, which may be surface states, and aren't the bulk's ionisation energy or electron affinity.", "edges": {"r²SCAN+rVV10": {"before": {"whole_slab": [-5.34, -4.99], "upper_half": [-5.34, -4.99]}, "after": {"whole_slab": [-5.56, -5.01], "upper_half": [-5.56, -5.01]}}, "HSE06": {"before": {"whole_slab": [-5.5, -4.79], "upper_half": [-5.5, -4.79]}, "after": {"whole_slab": [-5.75, -4.84], "upper_half": [-5.75, -4.84]}}}, "rise_of_the_vacuum_level_over_the_held_atoms'_potential": {"r²SCAN+rVV10": 0.2, "RPBE": 0.2, "rev-vdW-DF2": 0.21, "HSE06": 0.23}}, "other_structures": {"others_that_r²SCAN+rVV10_relaxed_to_within_0.01_to_0.2_eV_a_cell": 0}, "structure": {"about": "Relaxed in r²SCAN+rVV10, in Cartesian Å, and without its 48 deepest atoms.", "cell": [[10.872, 0.0, 0.0], [0.0, 10.872, 0.0], [0.0, 0.0, 29.0]], "added": ["Br 8.25 5.34 13.00", "Br 5.38 8.21 12.99"], "others": ["Si 0.45 2.27 11.24", "Si 5.04 3.15 11.20", "Si 10.44 8.55 11.20", "Si 5.99 7.60 10.93", "Si 7.70 5.89 10.91", "Si 2.02 0.69 10.51", "Si 3.43 4.67 10.50", "Si 8.92 10.16 10.50", "Si 1.35 3.92 9.78", "Si 9.67 1.37 9.78", "Si 4.08 1.50 9.77", "Si 1.21 9.51 9.77", "Si 9.48 6.92 9.75", "Si 6.67 4.11 9.75", "Si 6.85 9.42 9.70", "Si 4.17 6.74 9.70", "Si 0.00 5.43 8.52", "Si 8.15 2.71 8.52", "Si 5.43 0.02 8.49", "Si 2.70 8.16 8.49", "Si 2.72 2.72 8.24", "Si 0.00 10.87 8.24", "Si 8.17 8.12 8.22", "Si 5.47 5.42 8.22"]}, "run_times": ["r²SCAN+rVV10 relaxation of the starting surface in our DFT code, with other functionals' single points (72 atoms): 426 s on 16 vCPUs (AMD EPYC).", "r²SCAN+rVV10 relaxations of a gas in our DFT code, with other functionals' single points, 7 runs (1 to 3 atoms): 29 to 625 s each on 8 vCPUs (AMD EPYC).", "r²SCAN+rVV10 relaxations with the treatment undone, in our DFT code (72 atoms): 198 s on 16 vCPUs (AMD EPYC 9755).", "r²SCAN+rVV10 relaxations of the surfaces that products leave behind, in our DFT code, with other functionals' single points, 3 runs (71 to 72 atoms): 1,084 to 5,201 s each on 16 vCPUs (AMD EPYC).", "HSE06 single points in our DFT code, from r²SCAN+rVV10's states (71 atoms): 52 s on one H200.", "basin hopping on the learned potentials PET-MAD-XS and PET-MAD-S (1.6), 2 runs (74 atoms): 479 to 624 s each on 16 vCPUs (AMD EPYC, Intel Xeon).", "r²SCAN+rVV10 relaxations of a coverage's candidates in our DFT code, with other functionals' single points (74 atoms): 788 s on 16 vCPUs (AMD EPYC).", "relaxations with a learned potential, and not DFT, 2 runs (74 atoms): 1 s each on one shared H100.", "HSE06 single points in our DFT code, from r²SCAN+rVV10's states (72 atoms): 2,064 s on 32 vCPUs (Intel Xeon)."]}